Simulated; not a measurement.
{"formula": "MnNpSe4", "space_group": "P2/m", "property": "band gap", "method": {"name": "HSE06, without phonons or spin–orbit coupling", "program": "dft"}, "notes": ["HSE06 exaggerates a metal's splitting of the spins, and can make a half-metal of one that really has no such gap, or no moments.", "The calculation keeps the crystal's symmetry, so it could miss a gap that needs orbitals or charges to order, or atoms to pair.", "The remaining notes are on the crystal's structure and ground state.", "A partly filled 5f shell has several states in r²SCAN, and a calculation can end in one that is up to 0.1 eV per atom above the lowest, with another gap and another ranking of the magnetic orders.", "The ground state's moments on neptunium are the spins alone, without the orbital moments that spin–orbit coupling brings. The real moments on neptunium, and their order, may be quite different, or they may vanish.", "r²SCAN puts the filled 5f levels of neptunium too high and the empty ones too low, so the real gap may be much wider than r²SCAN's.", "r²SCAN+rVV10 can choose the wrong magnetic order, or give one to a crystal that really has none."], "caution": "Some of these results are doubtful; see the notes after them.", "structure": {"cell": {"a": 6.494, "b": 3.879, "c": 6.022, "beta": 89.82}, "sites": [["Mn", "1a", 0, 0, 0], ["Np", "1e", 0.5, 0.5, 0], ["Se", "2m", 0.3047, 0, 0.2621], ["Se", "2n", 0.1366, 0.5, 0.7615]], "relaxed_in": "r²SCAN+rVV10", "starting_structure": "a calculated one from the Alexandria database"}, "values": {"band_gap_eV": 0.0, "gap_of_one_spin_eV": 2.28}, "ground_state": {"method": "r²SCAN+rVV10", "program": "dft", "energy_above_hull_meV_per_atom": 130, "band_gap_eV": 0.13, "band_gap_with_spin_orbit_eV": 0.0, "magnetic_order": "ferromagnetic"}, "notes_on_the_results": {"notes": ["HSE06 closes the semilocal gap, though in our runs on magnetic salts it nearly always widened so narrow a gap, so its electrons may have settled in another state.", "The bands touch, cross or nearly do, so any gap is under 0.05 eV.", "The band edges aren't followed once the gap has closed, so how far the bands overlap or have crossed is unknown.", "It is a half-metal in HSE06: the minority spin has a gap of 2.28 eV, with the Fermi level about 0.5 eV above the gap's lower edge.", "In r²SCAN+rVV10 it isn't a half-metal."], "on_the_method": {"known_error": "In our tests HSE06 and r²SCAN disagreed on which magnets are half-metals, as on Co₂MnSi and Co₂FeSi, and we have no test of one spin's gap against measurement."}}, "run_times": {"this_property": ["HSE06 single point with band energies, 4 runs (6 atoms, 54 k-points, spin-polarised): from 3.1 min to 9.7 min (both of those: bands at 13 k-points) on 16 vCPUs, summing to 24 min.", "PBEsol+U single point, 6 runs (6 atoms, 18 k-points, spin-polarised): 8 to 24 s each on 4 vCPUs (Intel Xeon), summing to 77 s.", "PBEsol+U search for the lowest filling of the orbitals (6 atoms, 18 k-points, spin-polarised, light settings): 25 s on 4 vCPUs (Intel Xeon).", "Together these used 6.6 vCPU-hours."]}}